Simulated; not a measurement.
{"material": "amorphous Sn₆₇Ga₂₈Si₅ oxide", "family": "amorphous oxide semiconductors", "design": {"base": "Sn", "second": "Ga", "second_percent": 28, "third": "Si", "third_percent": 5, "fourth": null, "fourth_percent": 0}, "nominal_atomic_percent": {"Ga": 9.79, "O": 65.03, "Si": 1.75, "Sn": 23.43}, "method": "The learned potential PET-MAD-S 1.6 cooled 6 melts of about 102 atoms (starting temperature 3100 to 3900 K) at 69 to 87 K/ps, with its pressure corrected to DFT's, to 45% of their starting temperature, and then to 300 K in a few ps. r²SCAN+rVV10 then relaxed each glass's atoms and volume at 0 K. Springs kept the hot anions from pairing. So fast a quench leaves more disorder than a real glass has, and the composition may really crystallise or unmix. VASP then calculated the cells in r²SCAN+rVV10 at one k-point, without spin. A cell counts as relaxed if no force is over 0.15 eV/Å. A learned potential proposes how the ions follow a strain or a field, and directions in which it slides are pinned. That can leave one cell's modulus a fifth too high. The moduli are Voigt's averages, an upper bound. Neighbours are counted within 1.32 times the cation's usual distance to its three nearest anions, and their means are over the cations. The mean bond length averages each kind of bond's median. The formation energy is from the elements' crystals and molecules, whose runs had their own cutoff and k-meshes, with no correction. The electrons' responses are plain r²SCAN's. ε∞ is from our DFT code, by perturbation theory on a 3×3×3 mesh, with the cells as VASP had relaxed them. The ions' part of κ is VASP's, with Born charges from a finite field at one k-point. The spectrum is VASP's, of independent electrons on a 3×3×3 mesh, with the empty bands raised by HSE06's shift. Tauc's line is fitted where α is 30,000 to 200,000 per cm, and no gap is given where it ends well below the cells' lowest transitions. The index is at 633 nm, from our DFT code's ε∞, with that spectrum's dispersion.", "check_against_measurements": {"summary": "Against measurements on dense films and bulk glasses of oxides and oxynitrides, this method's mean error, and its root-mean-square error in a change, were: density 1% low and 5% (45 cases); Young's modulus 18% low and 21% (29 cases); index 1% high and 3% (34 cases); dielectric constant κ 3% low and 37% (76 cases); Tauc gap 13% low and 23% (31 cases, and 1 with no value). Over amorphous materials of all sorts, they were 1% high and 2% for 50 bond lengths, and 1% high and 13% for 53 coordination numbers. No formation energy or thermal conductivity was compared. Those cases had ε∞ from VASP's finite field at one k-point, so the index and κ with our DFT code's ε∞ haven't been compared with measurements.", "properties": {"density": {"bar": "met", "least_change_taken_as_resolved": "12%"}, "Young's modulus": {"bar": "missed, with an error in a change of 21% (23% among films), against a bar of 11% and 64% for predicting no change", "least_change_taken_as_resolved": "26%"}, "refractive index": {"bar": "missed, with an error in a change of 4.1% among films, against a bar of 3.5% and 19% for predicting no change", "least_change_taken_as_resolved": "7%"}, "dielectric constant κ": {"bar": "missed, with an error in a change of 37% (45% among films), against a bar of 15% and 90% for predicting no change", "least_change_taken_as_resolved": "57%"}, "mean bond length": {"bar": "missed, with an error in a change of 2.7% among films, against a bar of 2% and 22% for predicting no change", "least_change_taken_as_resolved": "4%"}, "mean coordination number": {"bar": "missed, with an error in a change of 13% (15% among films), against a bar of 10% and 69% for predicting no change", "least_change_taken_as_resolved": "17%"}}}, "density_g_per_cm3": {"mean": 6.001, "standard_error": 0.048, "cells": 6}, "youngs_modulus_gpa": {"mean": 115.791, "standard_error": 4.149, "cells": 6}, "refractive_index": {"mean": 2.045, "standard_error": 0.002, "cells": 4}, "static_dielectric_constant": {"mean": 13.875, "standard_error": 0.704, "cells": 4}, "mean_coordination": {"mean": 5.486, "standard_error": 0.041, "cells": 6}, "mean_bond_length_angstrom": {"mean": 2.014, "standard_error": 0.003, "cells": 6}, "formation_energy_ev_per_atom": {"mean": -1.847, "standard_error": 0.008, "cells": 6}, "reuss_lower_bound_on_youngs_modulus_gpa": 104.062, "neighbours": {"Ga": {"O": {"number": 4.817, "median_distance_angstrom": 1.912}}, "O": {"Ga": {"number": 0.726, "median_distance_angstrom": 1.912}, "Si": {"number": 0.116, "median_distance_angstrom": 1.643}, "Sn": {"number": 2.108, "median_distance_angstrom": 2.069}}, "Si": {"O": {"number": 4.182, "median_distance_angstrom": 1.643}}, "Sn": {"O": {"number": 5.867, "median_distance_angstrom": 2.069}}}, "notes_on_the_results": {"remarks": ["HSE06's highest filled and lowest empty levels at Γ, which may be a defect's, lie 2.51, 2.40, 2.54, 2.52 eV apart in the cells. It puts the six levels on each side of the gap 1.14 eV further apart, on average, than r²SCAN does.", "No Tauc gap is given, since the fitted line ends below the cells' lowest transitions.", "The cells' own indices are 2.047, 2.050, 2.041, 2.043, and those cells' mean density is 5.989 g/cm³."]}, "run_times": ["r²SCAN response to a field in our DFT code, 4 runs (100 to 103 atoms): 27 to 34 s each on one H100."]}